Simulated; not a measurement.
{"formula": "Sc4HfAs5", "space_group": "Immm", "property": "electric field gradients and quadrupole couplings", "method": {"name": "r²SCAN", "program": "dft", "known_error": "In our tests on 74 crystals, 83 quadrupole couplings of various elements lay typically 10% from the measured ones, and within 25% four times in five, though small ones can be far off."}, "notes": ["The gradients are for atoms at rest. Vzz is the tensor's principal value of largest size. A coupling is the size of eQVzz/h, for the isotope's tabulated quadrupole moment Q (Stone, IAEA, INDC(NDS)-0833, 2021). A site's number counts its element's sites in the structure's order.", "Spin–orbit coupling is left out, which can move the gradients at and beside Hf. In our tests it moved some heavy elements' by next to nothing, and Bi's in Bi₂Se₃ by over half."], "caution": "Some of these results are doubtful; see the notes after them.", "structure": {"cell": {"a": 3.853, "b": 5.448, "c": 19.295}, "sites": [["Sc", "4i", 0, 0, 0.2001], ["Sc", "4i", 0, 0, 0.3991], ["Hf", "2a", 0, 0, 0], ["As", "2d", 0.5, 0, 0.5], ["As", "4j", 0.5, 0, 0.099], ["As", "4j", 0.5, 0, 0.3]], "relaxed_in": "r²SCAN", "starting_structure": "a calculated one from the Alexandria database"}, "values": {"sites": {"Sc1": {"Vzz_1e21_V_per_m2": -0.57, "asymmetry": 0.43, "isotope": "45Sc", "quadrupole_coupling_size_MHz": 3.03, "highest_NQR_line_MHz": 0.636}, "Sc2": {"Vzz_1e21_V_per_m2": 0.17, "asymmetry": 0.13, "isotope": "45Sc", "quadrupole_coupling_size_MHz": 0.924, "highest_NQR_line_MHz": 0.198}, "Hf": {"Vzz_1e21_V_per_m2": -3.95, "asymmetry": 0.79, "isotope": "177Hf", "quadrupole_coupling_size_MHz": 322, "highest_NQR_line_MHz": 64.5}, "As1": {"Vzz_1e21_V_per_m2": 0.38, "asymmetry": 0.01, "Vzz_axis": "along b (towards a neighbouring Hf)", "isotope": "75As", "quadrupole_coupling_size_MHz": 2.87, "highest_NQR_line_MHz": 1.43}, "As2": {"Vzz_1e21_V_per_m2": 0.63, "asymmetry": 0.28, "Vzz_axis": "along a", "isotope": "75As", "quadrupole_coupling_size_MHz": 4.71, "highest_NQR_line_MHz": 2.39}, "As3": {"Vzz_1e21_V_per_m2": -0.18, "asymmetry": 0.28, "Vzz_axis": "along a", "isotope": "75As", "quadrupole_coupling_size_MHz": 1.36, "highest_NQR_line_MHz": 0.69}}}, "ground_state": {"method": "r²SCAN", "program": "dft", "energy_above_hull_meV_per_atom": 3, "magnetic_order": "none"}, "notes_on_the_results": {"notes": ["At As1, a coarser mesh of k-points changes the gradient by 8%.", "At As3, a coarser mesh of k-points changes the gradient by 22%.", "By Löwdin's projections, As1's p orbital along the axis of Vzz holds 1.35 electrons, and the two across it 1.37 each on average; As2's p orbital along the axis of Vzz holds 1.35 electrons, and the two across it 1.36 each on average; As3's p orbital along the axis of Vzz holds 1.38 electrons, and the two across it 1.39 each on average. These counts move charge from anions to cations, so they compare only between sites with like neighbours, and to about 0.03 electron. In our tests an imbalance of under 0.2 electron followed the gradient poorly.", "At Sc1, Sc2 and Hf, a coarser mesh of k-points may change the gradient by up to a quarter, or by 0.04 × 10²¹ V/m² where it is small."]}, "run_times": {"this_property": ["r²SCAN single point with electric field gradients, 2 runs (10 atoms): 15 s (960 k-points) and 32 s (2,160 k-points) on 16 vCPUs (AMD EPYC).", "r²SCAN single point (10 atoms, 480 k-points): 43 s on 4 vCPUs (AMD EPYC).", "Together these used 15 vCPU-minutes."]}}